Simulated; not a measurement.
{"formula": "ZnGeAs1.5P0.5", "space_group": "I-42d", "property": "random alloy", "of": {"alloy": "ZnGe(As1-xPx)2", "x": 0.25}, "method": {"name": "r²SCAN on a special quasirandom cell of 112 atoms, at 0 K and without the entropy of mixing; the gap is HSE06's without spin–orbit coupling, self-consistent on one k-point, plus what a dense mesh adds in the end members, and with degenerate band edges averaged", "program": "The DFT code, and icet 4.0 for the arrangement", "known_error": "In our tests on 14 alloys of tetrahedral semiconductors, the gap (with spin–orbit coupling, where that was calculated) was on average 0.2 eV narrower than the measured one (mostly at low temperature); outside the nitrides the bowing was on average 0.1 eV off, and usually too small; and six alloys' interaction parameters lay on average 0.03 eV from those fitted to phase diagrams, usually above."}, "notes": ["A point with no name holds a band edge of an end member, and in the alloy may lie on a valley's slope.", "The distances are means over each shared site's 4 nearest atoms.", "Coordinates of k are in the reciprocal axes of the conventional cell."], "structure": {"cell": {"a": 5.615, "c": 11.083}, "sites": [["Zn", "4a", 0, 0, 0], ["Ge", "4b", 0, 0, 0.5], [{"As": 0.75, "P": 0.25}, "8d", 0.2517, 0.25, 0.125]], "relaxed_in": "r²SCAN", "starting_structure": "one between the relaxed ZnGeAs2 and ZnGeP2, both begun in the structure of ZnGeAs2, which is a measured one from the Crystallography Open Database"}, "values": {"band_gap_eV": 1.34, "band_gap_with_spin_orbit_eV": 1.28, "gap_type": "direct", "valence_top_at": "Γ", "conduction_bottom_at": "Γ", "gaps_to_the_conduction_edge_at_other_points_eV": {"zone-boundary point k = (0.5, 0.5, 0)": 1.46, "near k = (0.14, 0, 1)": 1.57}, "bowing_at_this_x_eV": 0.16, "end_members_gaps_in_this_structure_eV": {"ZnGeAs2": 1.04, "ZnGeP2": 1.89}, "mixing_energy_meV_per_atom": 4.3, "interaction_parameter_eV_per_shared_site": 0.046, "formation_energy_eV_per_atom": -0.24, "density_g_per_cm3": 5.05, "volume_Å3_per_atom": 21.84, "volume_above_vegards_law_percent": -0.1, "mean_nearest_neighbour_distances_Å": {"Zn–As": 2.45, "Zn–P": 2.37, "Ge–As": 2.43, "Ge–P": 2.36}}, "ground_state": {"method": "r²SCAN", "program": "dft", "energy_above_hull_meV_per_atom": 4}, "notes_on_the_results": {"notes": ["The gap with spin–orbit coupling is HSE06's, less the 0.06 eV that the coupling takes from r²SCAN's gap in this cell.", "Two conduction states at Γ cross in this series. One is zinc blende's s-like state, which is the lower of the two in ZnGeAs2. The cations' order folds the other to Γ from zinc blende's zone boundary, and it's the lower in ZnGeP2, whose least gap needn't be at Γ. This cell's edge is the s-like one, by an unfolding of its semilocal levels onto zinc blende, with the shift that HSE06 gives them in the end members. The bowing is taken between the end members' HSE06 gaps to that same state, which are 1.04 eV in ZnGeAs2 and 2.36 in ZnGeP2.", "The structure is the supercell's average, in ZnGeAs2's symmetry, and the atoms lie up to 0.13 Å from its sites. A learned potential took the relaxation's first steps, and DFT finished it.", "The formation energy is relative to hcp Zn, diamond Ge, black P (measured enthalpies usually start from red P or else from white P, which lies higher) and black As (not its usual form)."]}, "run_times": {"this_property": ["r²SCAN single point, 3 runs (8 atoms): from 9 s (75 k-points, spin-polarised) to 9 s (200 k-points) on 4 vCPUs (AMD EPYC), summing to 27 s.", "r²SCAN relaxation (8 atoms, 5×5×5 k-mesh, 5 steps): 12 s on 4 vCPUs (AMD EPYC).", "r²SCAN single point with band energies, 2 runs (8 atoms, 147 k-points): 9 s (bands at 13 k-points) and 14 s (bands at 70 k-points) on 4 vCPUs (AMD EPYC).", "The learned potential PET-MAD, first guess at the structure, which DFT may not use (8 atoms): 13 s on 4 vCPUs (Intel Xeon).", "r²SCAN single point, 4 runs (8 atoms): from 16 s to 23 s (both of those: 112 k-points) on 4 vCPUs, summing to 77 s.", "r²SCAN relaxation (8 atoms, 75 k-points, 5 steps): 12 s on 4 vCPUs (Intel Xeon).", "r²SCAN relaxation (112 atoms, 2×2×2 k-mesh, 5 steps): 2.1 min on 16 vCPUs (Intel Xeon).", "r²SCAN single point with band energies, 4 runs (8 atoms): from 8 s (14 k-points, bands at 4 k-points) to 27 s (75 k-points, bands at 62 k-points) on 4 vCPUs (Intel Xeon), summing to 58 s.", "r²SCAN single point with band energies (112 atoms, 1 k-point, bands at 7 k-points): 1.9 min on 16 vCPUs (Intel Xeon).", "The learned potential PET-MAD, relaxations of the shaken end members, with the choice of their supercell (112 atoms): 32 s on 4 vCPUs (Intel Xeon).", "HSE06 single point with band energies, 4 runs (8 atoms, bands at 4 k-points): from 13 s (14 k-points) to 43 s (5×5×5 k-mesh) on 16 vCPUs, summing to 1.7 min.", "icet and the learned potential PET-MAD, search for a special quasirandom structure, and its relaxation to start DFT from (112 atoms): 29 s on 4 vCPUs (Intel Xeon).", "r²SCAN+SOC single point with band energies, 2 runs (8 atoms, 14 k-points, bands at 4 k-points): 16 to 24 s each on 4 vCPUs (Intel Xeon).", "r²SCAN+SOC single point with band energies (112 atoms, 1 k-point, bands at 1 k-point): 4.3 min on 16 vCPUs (Intel Xeon).", "HSE06 single point with unfolded bands (112 atoms, 1 k-point, bands at 3 k-points): 1.8 h on 32 vCPUs (Intel Xeon).", "HSE06 single point with unfolded bands, 2 runs (8 atoms, 14 k-points, bands at 2 k-points): 48 s to 2.0 min each on 16 vCPUs (Intel Xeon).", "r²SCAN single point with unfolded bands, 3 runs (bands at 2 k-points): from 5 s (8 atoms, 14 k-points) to 7.8 min (112 atoms, 1 k-point) on 16 vCPUs (Intel Xeon), summing to 8.1 min.", "Together these used 63 vCPU-hours.", "Its runs, timed or not, include those on its pure end members."]}}